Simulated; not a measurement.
{"formula": "Ba(PF6)2", "space_group": "P-4m2", "property": "one free layer's structure and bands, and the energy to peel it off the crystal", "method": {"name": "r²SCAN+rVV10, with HSE06 for the gap that is marked so", "program": "dft", "known_error": "In our tests its exfoliation energies lay within the wide scatter of measurements for three crystals and 35% under the one measurement for a fourth, the gaps of 11 monolayers were on average a fifth narrower than tunnelling spectra give on a substrate (which itself narrows them), and the ionisation energies of three dichalcogenides were within 0.15 eV of the usual values on a substrate, so that with the narrow gaps their affinities came out 0.4 to 0.6 eV too large, while wide-gap BN's ionisation energy was 1.5 eV too small. Those tests were all without HSE06."}, "notes": ["Energies are for each Å² that the layer has in the crystal.", "The layer's values leave out spin–orbit coupling.", "The shortest contact between the crystal's layers is F–F.", "The layer was relaxed with about 14 Å of vacuum between its images, keeping its symmetry, and wasn't tested for distortions or unstable vibrations. Its cell is converged to about 0.3% by its stress, with any steps made between relaxations in fixed cells.", "The space group and the ground state are the bulk crystal's, as are the sizes of the errors in the later notes, though their warnings about the method hold for the layer too.", "The remaining notes are on the crystal's structure and ground state.", "The gap of a halide in r²SCAN+rVV10 is typically 25 to 35% too narrow, by our tests."], "caution": "Some of these results are doubtful; see the notes after them.", "values": {"exfoliation_energy_meV_per_Å2": 9.2, "exfoliation_energy_meV_per_atom": 21, "layer_band_gap_eV": 8.86, "layer_gap_is_direct": null, "layer_least_direct_gap_eV": 8.88, "layer_least_direct_gap_at": "Γ", "layer_band_gap_hse06_eV": 10.25, "layer_ionisation_energy_eV": 10.92, "layer_electron_affinity_eV": 2.06, "layer_magnetic_order": "none", "layer_thickness_between_outermost_nuclei_Å": 7.23, "layer_strain_when_freed_percent": -5.4, "layer_spacing_in_the_crystal_Å": 6.43, "shortest_contact_between_layers_Å": 2.8}, "structure": {"free_layer": {"layer_group_in_its_standard_setting": "p-4m2", "cell": {"a": 5.539, "b": 5.539, "gamma": 90.0}, "columns": ["element", "x", "y", "height_Å"], "atoms": [["Ba", 0.0, 0.0, 0.0], ["P", 0.5, 0.0, -2.064], ["P", 0.0, 0.5, 2.064], ["F", 0.5, 0.0, -3.617], ["F", 0.2927, 0.2052, -1.969], ["F", 0.2927, 0.7948, -1.969], ["F", 0.7073, 0.2052, -1.969], ["F", 0.7073, 0.7948, -1.969], ["F", 0.5, 0.0, -0.355], ["F", 0.0, 0.5, 0.355], ["F", 0.2052, 0.2927, 1.969], ["F", 0.2052, 0.7073, 1.969], ["F", 0.7948, 0.2927, 1.969], ["F", 0.7948, 0.7073, 1.969], ["F", 0.0, 0.5, 3.617]], "relaxed_in": "r²SCAN+rVV10"}, "bulk_crystal": {"cell": {"a": 5.858, "c": 6.434}, "sites": [["Ba", "1a", 0, 0, 0], ["P", "2g", 0, 0.5, 0.2886], ["F", "2g", 0, 0.5, 0.0287], ["F", "2g", 0, 0.5, 0.5317], ["F", "8l", 0.1943, 0.3035, 0.278]], "relaxed_in": "r²SCAN+rVV10", "starting_structure": "a calculated one, made by putting other elements into a structure from the Materials Project or the Crystallography Open Database and relaxing it with the learned potential PET-OMat"}}, "ground_state": {"method": "r²SCAN+rVV10", "program": "dft", "energy_above_hull_meV_per_atom": 17, "magnetic_order": "none"}, "notes_on_the_results": {"notes": ["The layer's gap comes out indirect, with its valence top at M and its conduction bottom at Γ, but by under 0.1 eV, too little for the method to settle.", "In HSE06, by the DFT code, at the same positions and without spin–orbit coupling, the layer's gap is 10.25 eV, direct or nearly so. The crystal's gap in HSE06 is 10.10 eV.", "The remaining notes are on the crystal's structure and ground state.", "The crystal's relaxation moved far from the starting structure.", "The crystal lies 17 meV per atom above another structure of this formula, one built by analogy with a form of BaSb₂F₁₂, in space group P1."]}, "run_times": {"this_property": ["r²SCAN+rVV10 single point, 4 runs (15 atoms): from 13 s to 27 s (both of those: 80 k-points) on 4 vCPUs (AMD EPYC), summing to 75 s.", "r²SCAN+rVV10 relaxation in a fixed cell, 3 runs (15 atoms, 16 k-points, cell with vacuum): from 13 s to 14 s (both of those: 8 steps) on 16 vCPUs (AMD EPYC), summing to 40 s.", "r²SCAN+rVV10 relaxation in a fixed cell, 2 runs (15 atoms, 16 k-points, cell with vacuum): 16 s (9 steps) and 28 s (7 steps) on 4 vCPUs (AMD EPYC).", "r²SCAN+rVV10 single point with band energies (15 atoms, 16 k-points, bands at 38 k-points, cell with vacuum): 16 s on 16 vCPUs (AMD EPYC).", "r²SCAN+rVV10 single point with band energies (15 atoms, 16 k-points, bands at 12 k-points, cell with vacuum): 24 s on 4 vCPUs (AMD EPYC).", "HSE06 single point with band energies, 2 runs (15 atoms, bands at 1 k-point): 16 s (32 k-points) and 23 s (16 k-points, cell with vacuum) on 16 vCPUs (AMD EPYC).", "Together these used 35 vCPU-minutes."]}}